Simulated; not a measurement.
{"formula": "InGeS3", "space_group": "P-31m", "property": "point defect", "of": {"defect": "S vacancy"}, "method": {"name": "DD-RSH-CAM supercell at one k-point, with the atoms held where r²SCAN+rVV10 left them after a search in PBEsol, and corrected for its size", "program": "VASP 6.6.1, with our DFT code for the band gap and the permittivities, and pydefect 0.10.1 for the correction", "known_error": "Seven anion vacancies' levels were 0.2 eV from measured ones on average."}, "notes": ["Charges from +2 to −2 were calculated, in a supercell of 60 atoms whose images lie 10.9 Å apart. There, at one mean-value k-point, away from Γ, VASP relaxed 15 defect structures with PBEsol, and then, with r²SCAN+rVV10, the best at each charge that the defect held. A relaxation stops, often at its first step in the second functional, once it is predicted to gain under 4 meV more in the first or 8 meV in the second, and that gain is counted. One that runs out of steps may have up to 50 meV left. The size correction (after Kumagai and Oba) uses a static permittivity of 5.4 to 15.0 by axis.", "The remaining notes are on the crystal's structure and ground state.", "The gap in r²SCAN+rVV10 is typically 20 to 30% too narrow, by our tests."], "caution": "The crystal's structure or ground state is in some doubt; see the notes after the results.", "values": {"host_band_gap_eV": 2.21, "stable_charges": [0], "transition_levels": []}, "structure": {"cell": {"a": 6.298, "c": 6.549}, "sites": [["In", "2c", "1/3", "2/3", 0], ["Ge", "2e", 0, 0, 0.1782], ["S", "6k", 0.3433, 0, 0.2581]], "relaxed_in": "r²SCAN+rVV10", "starting_structure": "a calculated one from the Alexandria database"}, "ground_state": {"method": "r²SCAN+rVV10", "program": "our DFT code", "energy_above_hull_meV_per_atom": 6, "magnetic_order": "none"}, "notes_on_the_results": {"notes": ["VASP then ran DD-RSH-CAM on three of the defect's structures and on the perfect cell, with the atoms held. Those are the states that were stable in r²SCAN or might become so, and the hybrid hasn't tested any other charge. The valence-band top is the perfect cell's highest level, moved by r²SCAN's step from its k-point to the true top, and the gap of 2.2 eV is DD-RSH-CAM's by our DFT code. DD-RSH-CAM's share of exact exchange falls from 100% at short range to 15% at long range, which is the inverse of the crystal's electronic permittivity, and is half way between at 0.4 Å.", "The defect is neutral at every Fermi level, with no level found in the gap. No positive state was found to be stable in the gap. No negative state was found to be stable in the gap (though the crossing (0/−1) lies only 0.15 eV inside the conduction band).", "Counting from the valence-band top, the study from r²SCAN+rVV10's energies, in HSE06's gap of 1.9 eV, has no level in the gap.", "At a charge of 0, its nearest Ge (at first 2.22 Å away) moves about 0.3 Å inwards, and its 2 nearest In (at first 2.67 Å away) move about 0.3 Å outwards.", "The remaining notes are on the crystal's structure and ground state.", "The crystal lies 6 meV per atom above another structure of this formula, one from our own calculations in space group R-3."]}, "run_times": {"this_property": ["Our DFT code, r²SCAN DFPT permittivity and Born charges with their ground state (10 atoms, 81 k-points, further k-points of its own for the field's response): 16 s on 16 vCPUs (AMD EPYC).", "Our DFT code, RPA@r²SCAN dielectric matrix at one q-point with its ground state (10 atoms, 3 k-points, 938 empty bands, 150 eV screening cutoff): 17 s on 16 vCPUs (AMD EPYC).", "Our DFT code, DD-RSH-CAM single point (10 atoms, 81 k-points): 45 s on 16 vCPUs (AMD EPYC).", "Our DFT code, DD-RSH-CAM's screened stand-in single point with band energies (10 atoms, 81 k-points, bands at 1 k-point): 85 s on 16 vCPUs (Intel Xeon).", "Our DFT code, r²SCAN single point, 2 runs (10 atoms): 7 s (4×4×4 k-mesh) and 10 s (192 k-points) on 4 vCPUs (AMD EPYC).", "Our DFT code, r²SCAN single point with band energies, 2 runs (10 atoms, 4×4×4 k-mesh): 9 s (bands at 15 k-points) and 14 s (bands at 63 k-points) on 4 vCPUs (AMD EPYC).", "Our DFT code, HSE06 single point with band energies (10 atoms, 81 k-points, bands at 1 k-point): 60 s on 16 vCPUs (Intel Xeon).", "Our DFT code, r²SCAN single point with band energies (10 atoms, 96 k-points, bands at 4 k-points): 8 s on 4 vCPUs (Intel Xeon).", "Our DFT code, r²SCAN DFPT Γ-point phonons, permittivity and Born charges with their ground state (10 atoms, 81 k-points, further k-points of its own for the field's response): 93 s on 4 vCPUs (Intel Xeon 6975P-C).", "pydefect, finite-size charge corrections, 18 runs: 2 to 4 s each on 4 vCPUs, summing to 44 s.", "Its runs, timed or not, include those on the perfect crystal, and the semilocal search for the defect's structures."]}}